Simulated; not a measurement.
{"material": "Fm-3m Ni(111) on P6₃/mmc Re(0001)", "family": "joints between two conductors", "design": {"substrate": "Re", "film": "Ni", "fit": 1}, "method": "One abrupt interface between two stoichiometric slabs in vacuum, at 0 K, with the film strained to the substrate. Indices are on the axes of each space group's standard setting. Each crystal was relaxed beforehand in r²SCAN+rVV10 in VASP. The learned potential PET-MAD ranked its faces and endings, and with D3 chose the arrangement, and but for magnetic metals and some other magnets set the film's thinning and inner displacements and each slab's far face, which DFT holds as they are. r²SCAN+rVV10 in our DFT code (PAW, 480 eV, dipole correction) relaxed up to 6 Å on each side of the interface, and the same atoms of each slab alone, for up to three pairs of endings. The values are those of the pair with the highest work of separation less the cost of its two cuts, which is the potential's less what the bare slabs gain in DFT.", "check_against_measurements": {"summary": "The works were compared with published values for 30 pairs. The 6 pairs of solid elements, whose values rest on estimated surface energies, were 0.27 J/m² off (root mean square), but the 24 of a metal on a carbide, nitride or boride, mostly measured as liquid drops and then raised by 28% (the median by which the solid metals' calculated surface energies exceed their liquids' measured surface tensions), were 1.3 J/m² too high on average, and their differences hardly beat predicting none (1.15 against 1.26 J/m²). The work functions of 41 faces, nearly all of elements, were 0.31 eV off, and 0.11 eV too low on average. Works between other compounds, and the distance, are unchecked. About a fifth of the library was added after this comparison: most of its magnets, ordered alloys and semimetals, every crystal of over 24 atoms, and those with Pr, Nd or a noble gas.", "properties": {"work of separation": {"bar": "missed, with an error in a change of 1.18 J/m², against a bar of 0.45 and 1.44 for predicting no change", "least_change_taken_as_resolved": "1.45 J/m²"}, "contact potential": {"bar": "missed, with an error in a change of 0.41 eV, against a bar of 0.30 and 0.82 for predicting no change", "least_change_taken_as_resolved": "0.45 eV"}}}, "warnings": ["Nothing tests how far the two crystals would react in time, or whether this interface could be grown. Other faces, endings or oxygen contents can give very different values."], "substrate": {"formula": "Re", "space_group": "P6_3/mmc", "lattice_lengths_A": [2.751, 2.751, 4.448], "face": "(0001)", "cells_in_the_ending": 1, "outer_planes_before_relaxing": "Re, Re at 2.2 Å", "bare_work_function_eV": 5.09}, "film": {"formula": "Ni", "space_group": "Fm-3m", "lattice_lengths_A": [3.469, 3.469, 3.469], "face": "(111)", "cells_in_the_ending": 1, "outer_planes_before_relaxing": "Ni, Ni at 2.0 Å", "note": "The lattice lengths are the unstrained crystal's, and the bare levels the strained film's.", "bare_work_function_eV": 5.12}, "fit": "4 cells of Ni(111) on 3 of Re(0001), with [1-10] along [1-100], in 19.7 Å² and 42 atoms; the film is strained by −2.9% and −2.9% in the plane and +3.2% along its normal", "values": {"work_of_separation_J_per_m2": 4.78, "shortest_distance_across_A": 2.41, "contact_potential_eV": 0.03}, "standard_errors": {}, "definitions": {"work_of_separation_J_per_m2": "The energy to part the interface into two relaxed slabs, with the film still strained.", "shortest_distance_across_A": "The shortest distance between an atom of the substrate and one of the film.", "contact_potential_eV": "The film's work function less the substrate's, on the bare faces that join."}, "search": ["the learned potential PET-MAD, with D3's dispersion, relaxed 32 placings, and has a work of separation of 5.63 J/m² for this one", "Re ends, before relaxing and in one cell of its face, in Re, Re at 2.2 Å", "in the search, ferromagnetic Ni kept its bulk's structure throughout"], "other_endings": [], "bonding": "shortest distance across 2.41 Å (Ni–Re, the film's atom first); contacts within 1.17 times their covalent radii and 0.7 Å of both atoms' shortest: Ni–Re 50.9 per nm² at 2.41–3.10 Å", "structure": {"cell_A": [[0.0, 4.765, 0.0], [-4.126, -2.382, 0.0], [0.0, 0.0, 38.4]], "symbols": "Re Re Re Re Re Re Re Re Re Re Re Re Re Re Re Re Re Re Ni Ni Ni Ni Ni Ni Ni Ni Ni Ni Ni Ni Ni Ni Ni Ni Ni Ni Ni Ni Ni Ni Ni Ni", "substrate_atoms": 18, "positions_from_the_learned_potential_A": [[-2.75, 1.59, 7.43], [-1.38, 0.79, 9.54], [-2.75, 1.59, 11.81], [-1.37, 0.79, 14.01], [-2.73, 1.58, 16.22], [-1.35, 0.78, 18.46], [-0.0, 1.59, 7.43], [-2.75, -1.59, 9.54], [0.0, 1.59, 11.81], [-2.75, -1.58, 14.02], [-0.0, 1.6, 16.29], [-2.79, 3.12, 18.44], [-1.38, -0.79, 7.43], [-0.0, 3.18, 9.54], [-1.38, 3.97, 11.81], [-0.0, 3.18, 14.03], [-1.39, -0.79, 16.29], [-4.1, 0.85, 18.42], [-3.01, 2.58, 30.97], [-3.7, -0.99, 28.91], [-0.26, 0.2, 26.84], [-3.01, 2.58, 24.77], [-3.7, -0.99, 22.71], [-0.26, 0.2, 20.64], [-3.01, 0.2, 30.97], [-3.7, 1.39, 28.91], [-0.26, 2.58, 26.84], [-3.01, 0.2, 24.77], [-3.7, 1.39, 22.71], [-0.26, 2.58, 20.64], [-0.95, 3.77, 30.97], [-1.64, 0.2, 28.91], [-2.32, -0.99, 26.84], [-0.95, 3.77, 24.77], [-1.64, 0.2, 22.71], [-2.32, -0.99, 20.64], [-0.95, 1.39, 30.97], [-1.64, 2.58, 28.91], [-2.32, 1.39, 26.84], [-0.95, 1.39, 24.77], [-1.64, 2.58, 22.71], [-2.32, 1.39, 20.64]], "relaxed_positions_A": [[-2.75, 1.59, 7.43], [-1.38, 0.79, 9.54], [-2.75, 1.59, 11.81], [-1.38, 0.8, 13.98], [-2.75, 1.59, 16.26], [-1.36, 0.78, 18.39], [-0.0, 1.59, 7.43], [-2.75, -1.59, 9.54], [0.0, 1.59, 11.81], [-2.76, -1.58, 13.97], [0.01, 1.6, 16.28], [-2.79, 3.14, 18.44], [-1.38, -0.79, 7.43], [0.0, 3.18, 9.54], [-1.38, 3.97, 11.81], [-0.01, 3.18, 13.97], [-1.38, -0.8, 16.28], [-4.11, 0.85, 18.44], [-3.0, 2.6, 30.92], [-3.69, -0.98, 28.85], [-0.25, 0.22, 26.79], [-3.01, 2.58, 24.76], [-3.69, -1.0, 22.73], [-0.24, 0.19, 20.61], [-3.0, 0.22, 30.92], [-3.69, 1.41, 28.85], [-0.25, 2.6, 26.79], [-3.01, 0.2, 24.75], [-3.71, 1.38, 22.71], [-0.28, 2.51, 20.73], [-0.94, 3.79, 30.92], [-1.63, 0.22, 28.85], [-2.32, -0.98, 26.79], [-0.95, 3.78, 24.75], [-1.63, 0.22, 22.71], [-2.28, -0.94, 20.71], [-0.94, 1.41, 30.92], [-1.63, 2.6, 28.85], [-2.32, 1.41, 26.79], [-0.94, 1.4, 24.76], [-1.65, 2.58, 22.73], [-2.37, 1.42, 20.6]], "largest_force_eV_per_A": 0.07}, "run_times": ["structure search with the learned potential PET-MAD and D3 (42 atoms): 85 s on 16 vCPUs (AMD EPYC).", "r²SCAN+rVV10 relaxation of a slab in our DFT code, 3 runs (18 to 42 atoms): 32 to 305 s each on 16 vCPUs (AMD EPYC).", "r²SCAN+rVV10 single point of a slab in our DFT code, 3 runs (18 to 42 atoms): 14 to 402 s each on 16 vCPUs (AMD EPYC, Intel Xeon)."]}